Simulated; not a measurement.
{"formula": "ScInS2", "space_group": "R-3m", "property": "infrared spectrum", "method": {"name": "r²SCAN, from the harmonic vibrations at Γ and the Born charges", "program": "dft", "known_error": "In our tests of r²SCAN on 200 measured infrared and Raman lines of 41 crystals, half of the frequencies were within 1.6% and nine in ten within 7%, soft ones worst, but no intensity was compared with a measurement."}, "notes": ["By symmetry, the optical modes are A1g + Eg, seen in Raman spectra alone; and 2A2u + 2Eu, seen in infrared spectra alone.", "Only a few kinds of bond are examined in naming a mode's motion, so it may also stretch others.", "The lines are at their harmonic, transverse frequencies. Stability away from Γ wasn't calculated. Intensities are areas, averaged over directions and for a mole of the formula as it's written. A relative one has the largest as 100, and is null where symmetry forbids the line. Brackets give the direction of the field that is absorbed. Only the main shares of the kinetic energy are given."], "caution": "The crystal's structure or ground state is in some doubt; see the notes after the results.", "structure": {"cell": {"a": 3.753, "c": 22.289}, "sites": [["Sc", "3a", 0, 0, 0], ["In", "3b", 0, 0, 0.5], ["S", "6c", 0, 0, 0.2691]], "relaxed_in": "r²SCAN", "starting_structure": "a calculated one from the Alexandria database"}, "values": {"infrared_active_lines": 4, "strongest_line_cm-1": 219, "its_intensity_km_per_mol": 1984, "total_intensity_km_per_mol": 3126, "highest_polar_longitudinal_frequency_cm-1": 363, "lines": [{"frequency_cm-1": 41, "symmetry": "Eu (⊥ c)", "relative_intensity": 7, "raman_active": false, "kinetic_energy": "In 49%, S 30%, Sc 21%"}, {"frequency_cm-1": 52, "symmetry": "A2u (∥ c)", "relative_intensity": 26, "raman_active": false, "kinetic_energy": "S 48%, In 46%"}, {"frequency_cm-1": 210, "symmetry": "Eg", "relative_intensity": null, "raman_active": true, "kinetic_energy": "S 100%"}, {"frequency_cm-1": 219, "symmetry": "Eu (⊥ c)", "relative_intensity": 100, "raman_active": false, "kinetic_energy": "Sc 59%, S 41%", "motion": "stretches Sc–S"}, {"frequency_cm-1": 282, "symmetry": "A1g", "relative_intensity": null, "raman_active": true, "kinetic_energy": "S 100%"}, {"frequency_cm-1": 314, "symmetry": "A2u (∥ c)", "relative_intensity": 24, "raman_active": false, "kinetic_energy": "Sc 74%, S 23%", "motion": "stretches Sc–S"}]}, "ground_state": {"method": "r²SCAN", "program": "dft", "energy_above_hull_meV_per_atom": 49, "magnetic_order": "none"}, "notes_on_the_results": {"notes": ["The Born charges, as means over directions and each element's atoms, are 3.84 for Sc, 2.66 for In and −3.25 for S. A line's dipole needn't follow from the mean Born charges, since their principal values run from 2.82 to 4.36 for Sc and from 2.02 to 3.95 for In.", "The remaining notes are on the crystal's structure and ground state.", "Another structure of this formula, one built by analogy with a form of TlScS₂, in space group P6_3/mmc, lies 7 meV per atom below the crystal.", "At its size, the gap in r²SCAN is typically 20 to 40% too narrow, by our tests, and can be under half the real one."]}, "run_times": {"this_property": ["r²SCAN DFPT Γ-point phonons, permittivity and Born charges with their ground state (4 atoms, 196 k-points, further k-points of its own for the field's response): 45 s on 4 vCPUs (Intel Xeon).", "r²SCAN DFPT Γ-point phonons with their ground state (4 atoms, 722 k-points): 26 s on 16 vCPUs (Intel Xeon).", "Together these used 9.9 vCPU-minutes."]}}